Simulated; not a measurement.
{"material": "amorphous Sr₀.₉Hf₀.₁O₁.₁ on monolayer WS₂", "family": "amorphous insulators on monolayer channels", "design": {"channel": "WS2", "host": "Sr", "guest": "Hf", "share": 0.1, "nitrogen": 0}, "what": "one periodic stack of amorphous Sr₀.₉Hf₀.₁O₁.₁ and monolayer WS₂, with two interfaces", "formula": "Hf5Sr47W12H8O61S24", "method": "A stack is periodic, with one perfect trigonal prismatic sheet of 12 formula units between the two faces of a film of the insulator. The film was melted and quenched alone by the learned potential PET-MAD, with every mass set to 25 u, and four hydrogens on each face, which extra anions balance (two H₂O in an oxide). Restraints kept it within 21 Å, the anions apart, and each hydrogen on an anion near its face. That potential, with D3's dispersion, laid the sheet on the film and set the stack's height. Then r²SCAN+rVV10 relaxed its atoms for up to about eight steps at Γ, and r²SCAN at one other k-point lined up the sheet and the film's middle by the potentials at their atoms. The insulator's edges are medians over 6 cells of the glass alone, which PET-MAD quenched and r²SCAN relaxed. They are from PBE0 with 1/ε∞ of exact exchange, in one snapshot of PET-MAD's zero-point and 300 K vibrations. The sheet is cut from the 2H crystal, as r²SCAN+rVV10 relaxes that. Its edges are the free sheet's in HSE06, each moved as spin–orbit coupling moves r²SCAN's. The code is our DFT code, but for the crystal, the spin–orbit shifts and the glass's ε∞, which are VASP's.", "check_against_measurements": {"summary": "This method failed its check, against 20 barriers for holes by photoemission on MoS₂ and WS₂ of one or more layers. A change of insulator was 1.31 eV off (root mean square), where 0.5 was allowed and predicting no change gives 1.28. The values were 1.0 eV off, and the worst, one each of TiO₂ and ZnO, 2.5 eV. Three changes of channel on silica were 0.95 eV off, against 0.57. Six conduction edges by internal photoemission were from 0.4 eV too low to 1.4 eV too high. These figures are from before hydrogen was tethered to the anions in the melt. The channel's gap, which the barrier for electrons subtracts, is unchecked, as are the density, the permittivity and the bonds.", "properties": {}}, "caveats": ["The barriers rest on the dipoles of the film's faces, which the potential and the assumed amount of hydrogen set, and the standard errors leave that out. The potential feels no long-range field, and nothing keeps a film unpolarised. So a stack's barriers are for the film's middle, between faces whose own can differ by 2 eV. An insulator that is grown on a sheet may meet it quite differently, and its screening of the sheet's gap isn't included.", "A stack has a gap if r²SCAN gives it over 0.3 eV at its one k-point. The others are averaged in, and the mean is unsound if they are the majority.", "By our own rule, a cell is partly crystallised if its cations' strongest Bragg peak is over half a perfect crystal's. Glassy ones have 0.15 to 0.4 of it, and some lie between.", "The hybrid's gaps of these glasses can miss those of real films by about 2 eV either way. Silica's is 9.9 eV against a measured 8.9 (Afanas'ev and Stesmans, 2000).", "The quick quench leaves defects in some films, such as molecules of water, or silicon with under four anions."], "this_stack": {"electron_barrier_ev": null, "hole_barrier_ev": null, "r2scan_gap_at_one_k_point_ev": 0.133}, "mean_of_all_stacks": {"electron_barrier_ev": null, "hole_barrier_ev": null, "percent_with_a_gap": 25.0}, "partly_crystallised": false, "strongest_bragg_peak_of_the_cations": 0.391, "closest_pair_across_without_hydrogen": {"atoms": "S–O", "angstrom": 2.78}, "hydrogens_on_no_anion": 0, "oxygens_with_two_or_more_hydrogens": 0, "quench_ps": 14.1, "structure_from_learned_potential": {"lattice_angstrom": [[10.97, 0.0, 0.0], [-5.485, 9.5, 0.0], [0.0, 0.0, 27.202]], "sites_fractional": [["W", 0.176, 0.6738, 0.0583], ["S", 0.8419, 0.3395, 0.9996], ["S", 0.8437, 0.3397, 0.1149], ["W", 0.3432, 0.006, 0.0587], ["S", 0.0104, 0.6737, 0.0004], ["S", 0.0087, 0.6728, 0.1158], ["W", 0.1764, 0.1738, 0.0572], ["S", 0.8442, 0.8406, 0.0001], ["S", 0.8431, 0.8407, 0.1153], ["W", 0.3441, 0.506, 0.0569], ["S", 0.0098, 0.1731, 0.9996], ["S", 0.0103, 0.1742, 0.1144], ["W", 0.51, 0.8399, 0.0581], ["S", 0.1759, 0.5072, 0.0006], ["S", 0.1769, 0.5052, 0.114], ["W", 0.5109, 0.3397, 0.0571], ["S", 0.1765, 0.0069, 0.0018], ["S", 0.1759, 0.0078, 0.1154], ["W", 0.6773, 0.6741, 0.0579], ["S", 0.3437, 0.3392, 0.9992], ["S", 0.3441, 0.339, 0.1126], ["W", 0.8427, 0.0065, 0.0576], ["S", 0.5111, 0.6739, 0.0003], ["S", 0.509, 0.672, 0.1151], ["W", 0.6767, 0.1729, 0.0578], ["S", 0.3425, 0.8395, 0.001], ["S", 0.3436, 0.8398, 0.1156], ["W", 0.8436, 0.5065, 0.0577], ["S", 0.5085, 0.1702, 0.0008], ["S", 0.5102, 0.1741, 0.1153], ["W", 0.0091, 0.8393, 0.0582], ["S", 0.6782, 0.5085, 0.0007], ["S", 0.676, 0.5063, 0.115], ["W", 0.0085, 0.339, 0.0569], ["S", 0.6758, 0.0063, 0.0005], ["S", 0.6766, 0.0066, 0.1154], ["O", 0.1248, 0.7894, 0.7867], ["Hf", 0.7338, 0.098, 0.5031], ["O", 0.9991, 0.1531, 0.2399], ["O", 0.6329, 0.4729, 0.274], ["O", 0.3488, 0.6496, 0.4537], ["O", 0.5012, 0.0307, 0.502], ["Sr", 0.6226, 0.1, 0.7313], ["O", 0.5599, 0.3512, 0.9024], ["Sr", 0.0321, 0.3283, 0.8617], ["O", 0.546, 0.9308, 0.6666], ["Sr", 0.1208, 0.4769, 0.4981], ["O", 0.3533, 0.8682, 0.3695], ["Sr", 0.7225, 0.4496, 0.525], ["Sr", 0.4666, 0.3652, 0.6237], ["O", 0.3608, 0.0853, 0.2538], ["O", 0.2254, 0.3692, 0.9077], ["O", 0.4642, 0.8737, 0.7768], ["Sr", 0.346, 0.6153, 0.7754], ["Sr", 0.3389, 0.6214, 0.9012], ["Sr", 0.4708, 0.6943, 0.6577], ["Sr", 0.4938, 0.0558, 0.607], ["Sr", 0.1142, 0.2093, 0.553], ["Sr", 0.8692, 0.3366, 0.6043], ["O", 0.1345, 0.1903, 0.8138], ["Sr", 0.2286, 0.2256, 0.2757], ["O", 0.8481, 0.2788, 0.7876], ["Sr", 0.881, 0.5908, 0.2845], ["Hf", 0.8506, 0.3794, 0.4302], ["O", 0.7806, 0.9347, 0.7429], ["O", 0.2531, 0.4469, 0.3051], ["Sr", 0.5335, 0.0959, 0.401], ["O", 0.2034, 0.1934, 0.6395], ["Hf", 0.4179, 0.8133, 0.5039], ["O", 0.1832, 0.9324, 0.8945], ["Sr", 0.3404, 0.1506, 0.4849], ["O", 0.6214, 0.8385, 0.3092], ["O", 0.9084, 0.4056, 0.2522], ["O", 0.4023, 0.4524, 0.7168], ["Sr", 0.8327, 0.6834, 0.4115], ["Sr", 0.7178, 0.8148, 0.5488], ["O", 0.7181, 0.0913, 0.5782], ["Sr", 0.6926, 0.6077, 0.8806], ["O", 0.2119, 0.3024, 0.475], ["Sr", 0.4779, 0.5163, 0.4801], ["O", 0.0453, 0.4026, 0.4091], ["Hf", 0.8161, 0.6302, 0.6347], ["O", 0.4891, 0.8938, 0.8873], ["O", 0.4985, 0.6066, 0.8425], ["Hf", 0.1291, 0.9845, 0.6286], ["Sr", 0.9919, 0.1032, 0.4329], ["Sr", 0.6624, 0.8797, 0.8249], ["Sr", 0.1574, 0.6681, 0.4059], ["O", 0.4801, 0.2044, 0.7979], ["Sr", 0.1447, 0.4658, 0.2307], ["Sr", 0.9271, 0.8217, 0.7593], ["O", 0.8462, 0.6114, 0.706], ["O", 0.1572, 0.5685, 0.839], ["O", 0.9482, 0.5711, 0.4617], ["O", 0.4898, 0.1951, 0.687], ["O", 0.8541, 0.4752, 0.3645], ["Sr", 0.2578, 0.3777, 0.387], ["O", 0.4455, 0.7454, 0.5674], ["O", 0.3443, 0.7143, 0.2329], ["Sr", 0.6159, 0.4284, 0.7396], ["O", 0.3361, 0.411, 0.2153], ["Sr", 0.2788, 0.8588, 0.7138], ["O", 0.2142, 0.7478, 0.5128], ["Sr", 0.0275, 0.0357, 0.8872], ["O", 0.3595, 0.1974, 0.3884], ["Sr", 0.3512, 0.9562, 0.8304], ["O", 0.8531, 0.3154, 0.5087], ["O", 0.1254, 0.427, 0.5864], ["O", 0.8656, 0.8277, 0.8501], ["O", 0.0512, 0.905, 0.4357], ["O", 0.47, 0.3442, 0.5383], ["O", 0.5399, 0.5618, 0.3913], ["O", 0.9147, 0.2323, 0.677], ["O", 0.1725, 0.0267, 0.5546], ["O", 0.2168, 0.6131, 0.6968], ["O", 0.6194, 0.8796, 0.4768], ["O", 0.7392, 0.6633, 0.4967], ["Sr", 0.493, 0.5968, 0.275], ["O", 0.9179, 0.8589, 0.6171], ["Sr", 0.7889, 0.9909, 0.6524], ["Sr", 0.688, 0.2759, 0.848], ["O", 0.7748, 0.1549, 0.4264], ["Sr", 0.1708, 0.9761, 0.3611], ["O", 0.6496, 0.3364, 0.441], ["O", 0.0474, 0.1305, 0.3453], ["O", 0.8206, 0.1001, 0.8821], ["Sr", 0.5824, 0.3814, 0.3588], ["O", 0.1165, 0.9672, 0.7043], ["O", 0.9492, 0.6191, 0.5866], ["Sr", 0.6404, 0.2789, 0.2405], ["O", 0.946, 0.7981, 0.3275], ["Sr", 0.0212, 0.7954, 0.5153], ["Sr", 0.9567, 0.1592, 0.7555], ["Sr", 0.1624, 0.3797, 0.6674], ["Sr", 0.982, 0.5268, 0.7568], ["O", 0.6394, 0.6407, 0.6238], ["Sr", 0.9002, 0.2762, 0.3245], ["Sr", 0.4617, 0.9257, 0.2893], ["O", 0.7965, 0.5187, 0.8213], ["O", 0.6357, 0.1687, 0.3169], ["Sr", 0.025, 0.6928, 0.861], ["Sr", 0.2952, 0.1853, 0.7334], ["Sr", 0.3643, 0.3319, 0.852], ["O", 0.888, 0.0543, 0.5136], ["Sr", 0.1856, 0.6729, 0.6001], ["O", 0.2506, 0.8991, 0.6295], ["O", 0.7044, 0.4213, 0.622], ["Sr", 0.8661, 0.9445, 0.2962], ["Sr", 0.5415, 0.7778, 0.3927], ["H", 0.3656, 0.7454, 0.1994], ["H", 0.9752, 0.1473, 0.2057], ["H", 0.3803, 0.3981, 0.187], ["H", 0.3102, 0.0391, 0.2243], ["H", 0.5162, 0.9346, 0.9195], ["H", 0.7688, 0.0611, 0.9121], ["H", 0.2227, 0.9463, 0.9269], ["H", 0.5387, 0.3274, 0.9364]]}, "structure_after_r2scan": {"lattice_angstrom": [[10.97, 0.0, 0.0], [-5.485, 9.5, 0.0], [0.0, 0.0, 27.202]], "sites_fractional": [["W", 0.2528, 0.7057, 0.064], ["S", 0.9201, 0.3726, 0.0047], ["S", 0.9207, 0.3733, 0.1206], ["W", 0.4205, 0.0395, 0.0643], ["S", 0.088, 0.7073, 0.0055], ["S", 0.0857, 0.7052, 0.1215], ["W", 0.2537, 0.2084, 0.0633], ["S", 0.9216, 0.8739, 0.0055], ["S", 0.9193, 0.8728, 0.1212], ["W", 0.4205, 0.5386, 0.0629], ["S", 0.0878, 0.2068, 0.0044], ["S", 0.0877, 0.2075, 0.1212], ["W", 0.5863, 0.8725, 0.0637], ["S", 0.2525, 0.5389, 0.0058], ["S", 0.2538, 0.538, 0.1204], ["W", 0.587, 0.3736, 0.0621], ["S", 0.2546, 0.0405, 0.0073], ["S", 0.2529, 0.0406, 0.1214], ["W", 0.7538, 0.7063, 0.063], ["S", 0.4182, 0.3728, 0.0045], ["S", 0.4226, 0.3736, 0.1202], ["W", 0.9216, 0.0409, 0.0634], ["S", 0.5869, 0.707, 0.0052], ["S", 0.5868, 0.7052, 0.121], ["W", 0.7549, 0.2063, 0.0631], ["S", 0.4191, 0.8728, 0.0068], ["S", 0.4203, 0.8727, 0.1217], ["W", 0.921, 0.5398, 0.0628], ["S", 0.5864, 0.2037, 0.0058], ["S", 0.5886, 0.2083, 0.1206], ["W", 0.0863, 0.8725, 0.0638], ["S", 0.755, 0.5409, 0.0048], ["S", 0.7537, 0.5392, 0.1204], ["W", 0.0864, 0.3716, 0.0625], ["S", 0.7532, 0.0385, 0.0059], ["S", 0.7541, 0.0399, 0.1212], ["O", 0.1378, 0.8226, 0.7851], ["Hf", 0.6998, 0.0827, 0.5019], ["O", 0.9459, 0.1435, 0.2382], ["O", 0.5789, 0.4475, 0.2683], ["O", 0.3164, 0.6302, 0.4535], ["O", 0.4673, 0.0158, 0.5005], ["Sr", 0.6279, 0.0836, 0.7277], ["O", 0.5771, 0.3628, 0.9036], ["Sr", 0.0434, 0.3414, 0.8527], ["O", 0.5175, 0.8946, 0.6679], ["Sr", 0.0854, 0.4553, 0.4962], ["O", 0.3233, 0.8505, 0.3693], ["Sr", 0.693, 0.4395, 0.5214], ["Sr", 0.4369, 0.3454, 0.6193], ["O", 0.3188, 0.0666, 0.2519], ["O", 0.2242, 0.368, 0.9099], ["O", 0.4682, 0.8835, 0.78], ["Sr", 0.3624, 0.6239, 0.7708], ["Sr", 0.347, 0.6259, 0.899], ["Sr", 0.4326, 0.6599, 0.6486], ["Sr", 0.4589, 0.0168, 0.6068], ["Sr", 0.078, 0.1902, 0.5514], ["Sr", 0.832, 0.3142, 0.6037], ["O", 0.1409, 0.2038, 0.8119], ["Sr", 0.1767, 0.2018, 0.2694], ["O", 0.8654, 0.2902, 0.7832], ["Sr", 0.8336, 0.5694, 0.2816], ["Hf", 0.815, 0.3634, 0.4271], ["O", 0.7615, 0.9293, 0.7462], ["O", 0.1914, 0.4156, 0.3005], ["Sr", 0.4996, 0.0791, 0.4009], ["O", 0.1842, 0.1884, 0.634], ["Hf", 0.3828, 0.7983, 0.5017], ["O", 0.1944, 0.9598, 0.896], ["Sr", 0.3061, 0.13, 0.4848], ["O", 0.5819, 0.8202, 0.3081], ["O", 0.8647, 0.3883, 0.2452], ["O", 0.3909, 0.4356, 0.7094], ["Sr", 0.803, 0.6658, 0.4076], ["Sr", 0.6851, 0.7979, 0.5437], ["O", 0.6856, 0.0702, 0.5768], ["Sr", 0.7059, 0.6152, 0.8779], ["O", 0.1722, 0.2809, 0.4722], ["Sr", 0.4408, 0.4867, 0.4719], ["O", 0.0096, 0.3898, 0.406], ["Hf", 0.7913, 0.6187, 0.6332], ["O", 0.4878, 0.8977, 0.8912], ["O", 0.502, 0.6079, 0.8425], ["Hf", 0.1003, 0.9754, 0.6289], ["Sr", 0.9535, 0.0808, 0.4306], ["Sr", 0.6638, 0.8897, 0.8286], ["Sr", 0.1276, 0.6569, 0.4084], ["O", 0.4877, 0.2253, 0.7984], ["Sr", 0.1064, 0.4499, 0.2265], ["Sr", 0.9114, 0.8133, 0.7607], ["O", 0.8361, 0.6124, 0.7044], ["O", 0.1778, 0.5859, 0.837], ["O", 0.9108, 0.5551, 0.4587], ["O", 0.4564, 0.1476, 0.688], ["O", 0.8125, 0.4544, 0.3603], ["Sr", 0.2116, 0.3543, 0.3833], ["O", 0.4078, 0.7419, 0.5672], ["O", 0.3052, 0.6945, 0.233], ["Sr", 0.6017, 0.3975, 0.725], ["O", 0.2973, 0.3899, 0.2067], ["Sr", 0.2873, 0.8586, 0.7133], ["O", 0.1782, 0.7315, 0.5093], ["Sr", 0.0357, 0.0555, 0.8849], ["O", 0.3235, 0.1757, 0.3889], ["Sr", 0.3643, 0.9775, 0.8303], ["O", 0.817, 0.2995, 0.5066], ["O", 0.091, 0.4129, 0.5861], ["O", 0.866, 0.8437, 0.8522], ["O", 0.0147, 0.885, 0.4323], ["O", 0.4412, 0.3311, 0.5344], ["O", 0.4784, 0.5331, 0.3784], ["O", 0.8811, 0.2034, 0.6737], ["O", 0.141, 0.0094, 0.5545], ["O", 0.2024, 0.6013, 0.6984], ["O", 0.5843, 0.8662, 0.4749], ["O", 0.6975, 0.6451, 0.4887], ["Sr", 0.4453, 0.5747, 0.2817], ["O", 0.8922, 0.843, 0.6144], ["Sr", 0.7631, 0.9591, 0.6523], ["Sr", 0.705, 0.2926, 0.8432], ["O", 0.7402, 0.1404, 0.4245], ["Sr", 0.1358, 0.9602, 0.3576], ["O", 0.6148, 0.3267, 0.4377], ["O", 0.0139, 0.1102, 0.3417], ["O", 0.8269, 0.1274, 0.8818], ["Sr", 0.5411, 0.3576, 0.3554], ["O", 0.0654, 0.9856, 0.7037], ["O", 0.9069, 0.5938, 0.5821], ["Sr", 0.5962, 0.2537, 0.2404], ["O", 0.9096, 0.782, 0.3225], ["Sr", 0.9878, 0.782, 0.5131], ["Sr", 0.9569, 0.1443, 0.7495], ["Sr", 0.1321, 0.3618, 0.6657], ["Sr", 0.9856, 0.5374, 0.7542], ["O", 0.6157, 0.6253, 0.6171], ["Sr", 0.8718, 0.2663, 0.3214], ["Sr", 0.4235, 0.9078, 0.2892], ["O", 0.8314, 0.5396, 0.8263], ["O", 0.5976, 0.1512, 0.3152], ["Sr", 0.0526, 0.7155, 0.8594], ["Sr", 0.2792, 0.1745, 0.7336], ["Sr", 0.3753, 0.3379, 0.8512], ["O", 0.8541, 0.0372, 0.5107], ["Sr", 0.1469, 0.6579, 0.5976], ["O", 0.2087, 0.8774, 0.6341], ["O", 0.6754, 0.4049, 0.6333], ["Sr", 0.8247, 0.9268, 0.2936], ["Sr", 0.5068, 0.7618, 0.3925], ["H", 0.3436, 0.7301, 0.201], ["H", 0.8947, 0.1418, 0.2093], ["H", 0.388, 0.3953, 0.2067], ["H", 0.2668, 0.0135, 0.2235], ["H", 0.5163, 0.9447, 0.9224], ["H", 0.7774, 0.0894, 0.9122], ["H", 0.2447, 0.9812, 0.9266], ["H", 0.5511, 0.3266, 0.9363]]}, "definitions": "The barrier for holes is the channel's valence edge less the insulator's, and that for electrons is the insulator's conduction edge less the channel's. By our own rule, the glass's valence edge passes over one filled level for every 20 anions, which in oxides usually puts it 0.2 to 0.7 eV under the highest, and with nitrogen can put it further. Its conduction edge passes over up to as many empty levels that are spread over fewer than ten atoms.", "notes_on_the_results": {"why_null": "Most of this design's stacks have no gap, so charge can cross their interfaces and pin the line-up. The mean barriers are left null, as are those of each stack with no gap."}, "run_times": ["r²SCAN and HSE06 on the channel in our DFT code, 2 runs (3 to 12 atoms): 22 to 28 s each on 16 vCPUs (AMD EPYC, Intel Xeon).", "melt, quench and vibrations of the glass with PET-MAD, 6 runs (101 atoms): 1,676 to 2,300 s each on 4 vCPUs (AMD EPYC).", "r²SCAN relaxation of the glass in our DFT code, 6 runs (101 atoms): 177 to 841 s each on 16 vCPUs (AMD EPYC, Intel Xeon).", "levels of the glass in our DFT code, once with HSE06 and twice with dielectric-dependent PBE0, 6 runs (101 atoms): 343 to 784 s each on 16 vCPUs (AMD EPYC).", "melt and quench of the film with PET-MAD, 16 runs (121 atoms): 1,746 to 2,391 s each on 4 vCPUs (AMD EPYC).", "relaxation of the sheet on the film with PET-MAD and D3, 16 runs (157 atoms): 181 to 822 s each on 4 vCPUs (AMD EPYC, Intel Xeon).", "r²SCAN+rVV10 relaxation of the stack in our DFT code, 16 runs (157 atoms): 100 to 412 s each on 16 vCPUs (AMD EPYC, Intel Xeon)."]}